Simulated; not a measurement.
{"formula": "Hf2Co7", "space_group": "Fmmm", "property": "magnetic moments under pressure", "method": {"name": "r²SCAN, from cells of slightly less and more volume with the shape and atoms relaxed, at 0 K", "program": "dft", "known_error": "In our tests of r²SCAN on three strongly magnetic metals, the net moment's fall with pressure was within 12% of the measured one in two of them, but three times too small in YFe₂, and in 29 crystals whose d ln m/d ln V was 1 or more, another meta-GGA found no magnetic order in half, and typically differed by a factor of two in the rest."}, "notes": ["The values leave out spin–orbit coupling.", "The remaining notes are on the crystal's structure and ground state.", "r²SCAN puts the magnetic metals Cr, Fe and Co too low in energy beside many of their compounds, so one that has been made can seem unstable, most of all where that element is among its competing phases.", "r²SCAN can give a metal moments that are too large, or that the real one lacks, and can choose the wrong order."], "values": {"log_moment_slope_with_log_volume": 0.98, "hydrostatic_bulk_modulus_GPa": 177}, "structure": {"cell": {"a": 4.545, "b": 8.483, "c": 12.003}, "sites": [["Hf", "8i", 0, 0, 0.3632], ["Co", "4a", 0, 0, 0], ["Co", "8e", 0.25, 0.25, 0], ["Co", "16m", 0, 0.1667, 0.173]], "relaxed_in": "r²SCAN", "starting_structure": "a calculated one from the Materials Project"}, "ground_state": {"method": "r²SCAN", "program": "dft", "energy_above_hull_meV_per_atom": 23, "magnetic_order": "ferromagnetic"}, "notes_on_the_results": {"notes": ["With 2% less and more volume (steps of 0.02 in ln V), and the shape and atoms relaxed, in the same magnetic order, the pressure changes by +3.69 and −3.38 GPa, which is a bulk modulus of 177 GPa. Each 1% of volume changes a by 0.39%, b by 0.30% and c by 0.31%.", "The integral of the spin density's size, which is 1.52 μB per atom, changes by −2.03% when squeezed and by +1.89% when stretched, so d ln m/d ln V is 0.98. The net moment changes by −0.178 and +0.156 μB per formula unit.", "The remaining notes are on the crystal's structure and ground state.", "The crystal's relaxation began in space group C2/m with 9 atoms in the primitive cell, and ended within 0.03 Å of the higher symmetry of space group Fmmm."]}, "run_times": {"this_property": ["r²SCAN relaxation in a fixed cell, 9 runs (9 atoms, 756 k-points, spin-polarised): from 40 s (3 steps) to 3.5 min (4 steps) on 16 vCPUs, summing to 15 min."]}}